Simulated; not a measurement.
{"material": "amorphous Ga₂O₃", "defect": "La in place of Ga", "method": "These results are calculated by density functional theory, in the hybrid HSE06 unless a key names another functional. The film is modelled by 6 periodic cells, with no surface, which were chosen from 8 for a low energy and a wide gap. First the learned potential PET-MAD-S 1.6 quenched them from the melt at about 50 K/ps, with springs to keep hot anions from pairing. r²SCAN then aged each by keeping whichever of over 100 local disturbances lowered it, and r²SCAN+rVV10 relaxed it to zero stress. Plain r²SCAN then relaxed its atoms once more. Each site is a random Ga atom of a cell. The film only relaxes about the defect, and isn't melted or annealed with it, so an impurity that was there during growth may be bonded otherwise. Our plane-wave PAW DFT code relaxed each charge at fixed volume and spin, first in r²SCAN (500 eV) from distorted starts and from the neighbouring charges' structures, and then in HSE06 (450 eV) from the best of those, at the k-point (¼, ¼, ¼), with Γ too for the band edges. Spin–orbit coupling and zero-point motion are left out. Charged cells have Kumagai and Oba's correction, and vertical levels that of Gake et al., both in our own code, with the film's dielectric constants from perturbation theory in r²SCAN, at Γ in one to three of its cells.", "known_error": "In our tests, mostly on vacancies, H and main-group guests in oxides and nitrides, a site's thermodynamic level in HSE06 moved by 0.05 eV in VASP at the same structures (root mean square), by 0.2 in a cell four times as large, and by 0.2 with 60% more starts, which moved a mean of six sites by 0.1. Most hardly moved, and a few by 1 eV or more. Those starts moved HSE06's vertical levels by 0.4 eV, and formation energies in both HSE06 and r²SCAN by 0.2, apart from two sites in Si₃N₄. Where we compared them, HSE06's gaps of such cells lay from about 1.5 eV under measured ones (SiO₂ and AlN) to about 1 over (Nb₂O₅), so whether a level near an edge is in a real film's gap isn't settled.", "check_against_measurements": "In HSE06, eleven vertical levels in amorphous oxides were 0.9 eV from measured absorption, photoemission and detrapping energies (root mean square), which misses our bar of 0.6, though an absorption also has the attraction that these leave out. The error in a change was 1.2 eV, against 2.1 for predicting none. HSE06's thermodynamic levels in two silicate glasses failed against redox potentials in melts: under 80% of pairs were in order, and changes were worse than predicting none. A melt compensates each charge and these cells don't, and the errors follow the defect's charge, by about 1 eV for each unit.", "definitions": "A level is the Fermi level at which two relaxed charges are equal in energy, whatever barrier lies between them. A vertical level keeps the atoms of its first charge, and has no attraction between electron and hole. Each method's edges are its own highest filled and lowest empty levels of the same cell with nothing added. They can be tail states, and they and the film's own traps can lie on the miscoordinated atoms that a fast quench leaves. U is the level at which a charge gains an electron less that at which it loses one. It is given only at sites where every carrier is on or beside the defect, and the spin on the La changes in both steps with no bond between anions made or broken, so its mean needn't be the difference of the mean levels. A carrier counts as spread if under about half of it lies in a sphere of 15 atoms' volume. So small a cell can't hold a shallow, hydrogen-like state. A state with no unpaired electron is spin-restricted. Each method has its own state of each charge, which is the lowest that it found, except that one with a spread carrier has to be 0.7 eV lower to count, and one with a carrier trapped elsewhere 0.5 eV. Charges that weren't tried can be lower, as the film itself can trap further carriers. A bond is any contact within 0.45 Å of the covalent radii's sum that no third atom bridges at over 80°. Formation energies have the Fermi level at the method's own valence edge, and exchange atoms with double hcp La and α-Ga. They leave out what the glass itself gained, where undoing the defect shows a gain. If the La held all the change, its formal valence would be the charge plus 3. An atom's spin or share is that in its Voronoi cell.", "charges_tried": ["+1", "0", "−1"], "site": "3 of 6", "place_angstrom": [1.06, 5.81, 5.72], "bonds_of_the_Ga_that_was_there_in_r2scan": "O at 1.89, O at 1.90, O at 1.93, O at 1.96, O at 2.02 Å", "the_host_cells_atoms_by_number_of_bonds_in_r2scan": {"Ga": {"4": 22, "5": 18, "6": 2}, "O": {"2": 3, "3": 56, "4": 4}}, "structure_before_relaxing_made_from_the_r2scan_host": {"lattice_angstrom": [[10.806, -0.07, -0.035], [-0.07, 10.583, -0.112], [-0.035, -0.112, 10.745]], "positions_angstrom": {"Ga1": [9.25, 9.66, 7.67], "Ga2": [9.23, 6.94, 7.1], "Ga3": [9.33, 4.71, 9.43], "Ga4": [7.07, 9.95, 10.01], "Ga5": [5.19, 6.93, 9.35], "Ga6": [2.98, 9.05, 2.95], "Ga7": [3.52, 6.32, 3.69], "Ga8": [4.7, 2.98, 5.58], "Ga9": [5.3, 7.41, 1.64], "Ga10": [4.58, 8.32, 5.96], "Ga11": [6.98, 2.64, 0.25], "Ga12": [6.96, 1.22, 7.16], "Ga13": [1.47, 4.55, 2.58], "Ga14": [0.19, 9.32, 2.29], "Ga15": [6.44, 6.15, 4.71], "Ga16": [2.56, 6.43, 0.53], "Ga17": [10.35, 1.29, 6.19], "Ga18": [8.07, 5.56, 0.99], "Ga19": [10.37, 1.89, 3.12], "Ga20": [6.03, 4.12, 8.46], "Ga21": [1.74, 10.31, -0.12], "Ga22": [2.32, 7.9, 8.3], "Ga23": [1.24, 3.4, 8.19], "Ga24": [3.61, 5.46, 6.91], "Ga25": [7.68, 8.98, 5.11], "Ga26": [8.5, 3.92, 6.48], "Ga27": [9.66, 6.29, 3.71], "Ga28": [7.96, 0.65, 2.39], "Ga29": [4.7, 3.48, 2.39], "Ga30": [4.65, 10.1, 8.8], "Ga31": [5.39, 0.29, 4.36], "Ga32": [8.11, 8.37, 2.28], "Ga33": [7.47, 3.68, 3.42], "Ga34": [2.36, 1.11, 4.75], "Ga35": [1.15, 9.05, 5.66], "Ga36": [2.24, 0.47, 7.78], "Ga37": [9.81, 0.41, 0.25], "Ga38": [1.0, 3.13, 0.18], "Ga39": [4.85, 0.37, 1.41], "Ga40": [10.54, 7.56, 10.1], "Ga41": [3.93, 2.06, 10.05], "O42": [7.3, 3.02, 7.6], "O43": [4.03, 2.16, 1.29], "O44": [7.8, 7.31, 4.15], "O45": [8.97, 5.25, 7.72], "O46": [2.43, 10.4, 5.97], "O47": [5.88, 9.41, 5.22], "O48": [7.6, 4.71, 5.08], "O49": [1.52, 7.55, 6.65], "O50": [6.42, -0.01, 8.35], "O51": [4.71, 4.01, 7.12], "O52": [0.65, 1.14, 10.65], "O53": [0.64, 2.98, 2.08], "O54": [6.47, 5.82, 8.82], "O55": [2.88, 5.59, 5.24], "O56": [3.67, 0.01, 10.57], "O57": [6.49, 3.72, 1.75], "O58": [2.41, 3.07, 9.69], "O59": [0.94, 1.73, 7.51], "O60": [1.57, 7.26, 9.98], "O61": [0.52, 1.32, 4.57], "O62": [8.13, 8.39, 6.76], "O63": [10.63, 9.95, 6.46], "O64": [3.3, 4.61, 2.74], "O65": [6.13, 0.89, 2.8], "O66": [9.85, 7.72, 2.46], "O67": [3.65, 0.28, 3.68], "O68": [5.66, 8.67, 9.78], "O69": [8.1, 9.8, 3.56], "O70": [9.49, 6.14, 10.61], "O71": [8.54, 1.73, 0.84], "O72": [4.73, 9.13, 1.98], "O73": [5.32, 6.62, 6.1], "O74": [4.41, 6.54, 0.26], "O75": [7.93, 4.1, 10.45], "O76": [6.15, 0.88, 0.12], "O77": [3.61, 6.48, 8.43], "O78": [10.01, 7.96, 8.4], "O79": [10.68, 3.52, 9.43], "O80": [7.88, 9.71, 0.99], "O81": [1.64, 4.89, 7.27], "O82": [8.57, 0.55, 6.6], "O83": [5.33, 6.34, 3.2], "O84": [2.98, 2.71, 5.21], "O85": [10.66, 9.24, 0.26], "O86": [1.43, 5.0, 0.78], "O87": [1.9, 9.82, 1.63], "O88": [10.09, 0.29, 2.22], "O89": [3.86, 1.15, 8.33], "O90": [1.13, 9.03, 3.87], "O91": [0.55, 5.44, 3.86], "O92": [7.11, 7.12, 1.27], "O93": [5.56, 3.56, 4.05], "O94": [5.72, 1.45, 5.79], "O95": [3.53, 8.1, 4.49], "O96": [8.68, 5.05, 2.66], "O97": [2.68, 7.2, 2.23], "O98": [8.57, 2.17, 3.53], "O99": [9.99, 3.09, 6.06], "O100": [3.92, 8.87, 7.59], "O101": [8.78, 10.36, 9.31], "O102": [1.69, 9.66, 8.81], "O103": [5.48, 3.07, 9.85], "O104": [10.1, 6.5, 5.55], "La105": [1.06, 5.81, 5.72]}}, "gap_in_hse06_ev": 3.79, "gap_in_r2scan_ev": 2.62, "levels": [{"charges": "+1/0", "above_valence_edge_in_hse06_ev": 0.92, "below_conduction_edge_in_hse06_ev": 2.87, "above_valence_edge_in_r2scan_ev": 0.16, "notes_on_hse06": ["Here a carrier lies mainly on the film's atoms beyond the defect's first neighbours at charge +1, in a trap that the film has anyway or that the defect made."]}, {"charges": "0/−1", "above_valence_edge_in_hse06_ev": null, "below_conduction_edge_in_hse06_ev": null, "notes_on_hse06": ["Here there is no value, as a carrier is spread over the cell at charge −1."]}], "states_in_hse06": [{"charge": "+1", "unpaired_electrons": 1, "carriers": "some trapped elsewhere in the film", "lowest_of_the_charges_tried_at_fermi_levels": "below 0.92 eV", "formation_energy_in_r2scan_ev": -4.58, "correction_included_in_hse06_ev": 0.37, "bonds_of_the_added_La": "O at 2.34, O at 2.38, O at 2.41, O at 2.42, O at 2.43, O at 2.59, O at 2.69, O at 2.97 Å", "atoms_with_most_spin": [{"atom": "O71", "spin": 0.71, "from_the_added_atom_angstrom": 6.3, "bonds": "Ga at 1.95, Ga at 2.03 Å"}, {"atom": "O76", "spin": 0.27, "from_the_added_atom_angstrom": 8.0, "bonds": "Ga at 1.92, Ga at 1.95, Ga at 1.95 Å"}], "other_minima": [{"uncorrected_energy_over_this_in_hse06_ev": 0.13, "unpaired_electrons": 1}, {"uncorrected_energy_over_this_in_hse06_ev": 0.57, "unpaired_electrons": 1, "carriers": "on or beside the defect"}, {"uncorrected_energy_over_this_in_hse06_ev": 0.82, "unpaired_electrons": 1, "carriers": "on or beside the defect"}], "unpaired_electrons_tried_in_either_method": [1], "starts": {"HSE06": 4, "r²SCAN": 14}, "largest_force_ev_per_angstrom": 0.019, "relaxed_positions_of_atoms_that_moved_over_0.15_angstrom": {"Ga1": [9.57, 9.02, 7.84], "Ga2": [10.65, 6.28, 7.2], "Ga3": [9.16, 4.57, 9.52], "Ga4": [7.1, 9.88, 9.88], "Ga9": [5.44, 7.4, 1.73], "Ga10": [4.69, 8.48, 5.88], "Ga11": [6.78, 2.71, 0.28], "Ga13": [1.3, 4.81, 1.98], "Ga15": [6.57, 6.3, 4.7], "Ga16": [2.83, 6.77, 0.55], "Ga17": [10.17, 1.24, 6.2], "Ga21": [1.86, 9.91, -0.21], "Ga22": [2.42, 8.04, 8.2], "Ga23": [1.07, 3.48, 8.51], "Ga24": [4.07, 5.73, 6.77], "Ga25": [7.91, 9.36, 5.35], "Ga26": [8.52, 4.22, 6.46], "Ga29": [4.53, 3.49, 2.35], "Ga32": [8.24, 8.32, 2.45], "Ga33": [7.31, 3.65, 3.44], "Ga34": [2.26, 0.91, 4.6], "Ga36": [2.15, 0.66, 7.74], "Ga37": [9.77, -0.2, 0.27], "Ga38": [0.69, 2.48, 0.14], "Ga40": [10.86, 7.06, 10.4], "Ga41": [3.79, 2.01, 10.1], "O45": [9.17, 5.2, 7.86], "O47": [6.01, 9.49, 5.17], "O48": [7.32, 4.63, 5.11], "O49": [1.37, 7.58, 6.69], "O50": [6.44, 0.17, 8.37], "O52": [0.53, 0.64, 10.55], "O53": [0.52, 3.07, 1.86], "O54": [6.39, 5.73, 8.71], "O55": [3.12, 5.38, 5.26], "O57": [6.33, 3.74, 1.77], "O58": [2.18, 2.96, 9.95], "O59": [0.92, 1.99, 7.41], "O60": [2.08, 7.85, 10.09], "O61": [0.47, 1.58, 4.54], "O62": [8.4, 8.29, 6.7], "O64": [3.11, 4.68, 2.46], "O66": [10.0, 7.74, 2.67], "O70": [9.45, 5.93, 10.75], "O71": [8.33, 1.59, 0.68], "O73": [5.47, 6.8, 6.1], "O74": [4.62, 6.55, 0.29], "O75": [7.75, 4.09, 10.52], "O76": [6.3, 0.82, 0.17], "O78": [10.45, 7.51, 8.6], "O79": [10.43, 3.26, 9.64], "O80": [8.03, 9.65, 0.97], "O81": [1.16, 4.99, 7.55], "O82": [8.38, 0.57, 6.18], "O84": [2.88, 2.57, 5.09], "O85": [10.75, 8.83, 0.41], "O86": [1.29, 5.77, 0.4], "O90": [1.22, 9.48, 3.95], "O91": [0.51, 5.39, 3.46], "O93": [5.38, 3.41, 3.98], "O96": [8.56, 4.99, 2.76], "O98": [8.52, 2.2, 3.3], "O99": [9.77, 3.02, 5.96], "O101": [8.85, 9.97, 9.25], "O102": [1.69, 9.76, 8.64], "O103": [5.34, 3.03, 9.84], "O104": [9.98, 5.77, 5.55], "La105": [1.07, 4.09, 5.31]}}, {"charge": "0", "unpaired_electrons": 0, "lowest_of_the_charges_tried_at_fermi_levels": "above 0.92 eV", "formation_energy_in_r2scan_ev": -4.42, "bonds_of_the_added_La": "O at 2.33, O at 2.38, O at 2.41, O at 2.42, O at 2.43, O at 2.58, O at 2.69, O at 2.97 Å", "other_minima": [{"uncorrected_energy_over_this_in_hse06_ev": 0.09, "unpaired_electrons": 0}, {"uncorrected_energy_over_this_in_hse06_ev": 0.24, "unpaired_electrons": 0}], "unpaired_electrons_tried_in_either_method": [0], "starts": {"HSE06": 4, "r²SCAN": 10}, "largest_force_ev_per_angstrom": 0.012, "relaxed_positions_of_atoms_that_moved_over_0.15_angstrom": {"Ga1": [9.54, 9.08, 7.85], "Ga2": [10.62, 6.33, 7.2], "Ga3": [9.17, 4.61, 9.52], "Ga9": [5.43, 7.42, 1.73], "Ga10": [4.69, 8.51, 5.9], "Ga13": [1.33, 4.84, 2.0], "Ga15": [6.59, 6.33, 4.7], "Ga16": [2.8, 6.81, 0.55], "Ga17": [10.17, 1.28, 6.19], "Ga19": [10.29, 1.94, 2.97], "Ga21": [1.79, 9.95, -0.21], "Ga22": [2.41, 8.08, 8.2], "Ga23": [1.1, 3.52, 8.51], "Ga24": [4.12, 5.75, 6.79], "Ga25": [7.91, 9.41, 5.32], "Ga26": [8.49, 4.23, 6.48], "Ga29": [4.58, 3.49, 2.31], "Ga32": [8.23, 8.36, 2.41], "Ga33": [7.32, 3.66, 3.45], "Ga34": [2.26, 0.96, 4.61], "Ga36": [2.16, 0.69, 7.76], "Ga37": [9.7, 0.01, 0.29], "Ga38": [0.68, 2.56, 0.16], "Ga40": [10.81, 7.14, 10.4], "O44": [7.96, 7.35, 4.11], "O45": [9.14, 5.25, 7.85], "O47": [6.01, 9.53, 5.17], "O48": [7.33, 4.67, 5.12], "O49": [1.35, 7.62, 6.69], "O50": [6.43, 0.15, 8.34], "O52": [0.53, 0.71, 10.55], "O53": [0.55, 3.1, 1.89], "O54": [6.36, 5.75, 8.7], "O55": [3.15, 5.39, 5.28], "O58": [2.2, 3.01, 9.96], "O59": [0.95, 2.03, 7.41], "O60": [2.03, 7.87, 10.08], "O61": [0.47, 1.63, 4.54], "O62": [8.4, 8.34, 6.67], "O63": [10.57, 10.06, 6.57], "O64": [3.15, 4.68, 2.47], "O66": [9.99, 7.75, 2.62], "O70": [9.42, 5.98, 10.75], "O73": [5.49, 6.84, 6.1], "O74": [4.59, 6.58, 0.29], "O75": [7.75, 4.08, 10.49], "O78": [10.4, 7.55, 8.6], "O79": [10.46, 3.32, 9.63], "O81": [1.15, 5.03, 7.55], "O82": [8.38, 0.62, 6.17], "O84": [2.89, 2.61, 5.1], "O85": [10.71, 8.94, 0.37], "O86": [1.26, 5.81, 0.43], "O89": [3.78, 1.29, 8.36], "O90": [1.21, 9.46, 3.96], "O91": [0.53, 5.43, 3.47], "O93": [5.38, 3.46, 3.97], "O94": [5.59, 1.53, 5.83], "O99": [9.79, 3.06, 6.01], "O100": [3.97, 9.01, 7.51], "O101": [8.82, 10.04, 9.25], "O102": [1.64, 9.79, 8.62], "O104": [10.0, 5.82, 5.54], "La105": [1.07, 4.13, 5.32]}}, {"charge": "−1", "unpaired_electrons": 1, "carriers": "some spread over the cell", "bonds_of_the_added_La": "O at 2.33, O at 2.38, O at 2.40, O at 2.42, O at 2.43, O at 2.59, O at 2.69, O at 2.99 Å", "atoms_with_most_spin": [{"atom": "Ga19", "spin": 0.04, "from_the_added_atom_angstrom": 3.5, "bonds": "O at 1.84, O at 1.85, O at 1.87, O at 1.89 Å"}], "other_minima": [{"uncorrected_energy_over_this_in_hse06_ev": 0.1, "unpaired_electrons": 1}, {"uncorrected_energy_over_this_in_hse06_ev": 0.26, "unpaired_electrons": 1}], "unpaired_electrons_tried_in_either_method": [1], "starts": {"HSE06": 4, "r²SCAN": 13}, "largest_force_ev_per_angstrom": 0.03, "relaxed_positions_of_atoms_that_moved_over_0.15_angstrom": {"Ga1": [9.54, 9.06, 7.85], "Ga2": [10.64, 6.32, 7.2], "Ga3": [9.18, 4.61, 9.52], "Ga9": [5.43, 7.41, 1.73], "Ga10": [4.68, 8.51, 5.9], "Ga13": [1.33, 4.84, 1.99], "Ga15": [6.59, 6.33, 4.71], "Ga16": [2.8, 6.81, 0.54], "Ga17": [10.17, 1.26, 6.19], "Ga18": [7.99, 5.47, 1.09], "Ga19": [10.29, 1.94, 2.98], "Ga21": [1.79, 9.95, -0.21], "Ga22": [2.41, 8.07, 8.2], "Ga23": [1.11, 3.51, 8.5], "Ga24": [4.1, 5.74, 6.79], "Ga25": [7.91, 9.4, 5.33], "Ga26": [8.5, 4.23, 6.48], "Ga29": [4.58, 3.49, 2.31], "Ga32": [8.22, 8.35, 2.41], "Ga33": [7.32, 3.65, 3.46], "Ga34": [2.26, 0.95, 4.61], "Ga36": [2.16, 0.68, 7.75], "Ga37": [9.71, 0.02, 0.29], "Ga38": [0.7, 2.56, 0.16], "Ga40": [10.8, 7.13, 10.41], "O44": [7.96, 7.34, 4.11], "O45": [9.15, 5.24, 7.85], "O47": [6.0, 9.52, 5.16], "O48": [7.32, 4.66, 5.13], "O49": [1.37, 7.61, 6.69], "O50": [6.43, 0.14, 8.34], "O52": [0.54, 0.72, 10.55], "O53": [0.55, 3.11, 1.9], "O54": [6.37, 5.75, 8.71], "O55": [3.15, 5.38, 5.28], "O58": [2.21, 3.01, 9.96], "O59": [0.94, 2.01, 7.41], "O60": [2.06, 7.88, 10.09], "O61": [0.47, 1.61, 4.55], "O62": [8.37, 8.34, 6.69], "O64": [3.15, 4.69, 2.47], "O66": [9.98, 7.74, 2.61], "O70": [9.41, 5.97, 10.76], "O73": [5.48, 6.83, 6.11], "O74": [4.59, 6.56, 0.3], "O75": [7.75, 4.07, 10.48], "O78": [10.41, 7.55, 8.6], "O79": [10.47, 3.32, 9.62], "O81": [1.16, 5.02, 7.53], "O82": [8.37, 0.61, 6.17], "O84": [2.89, 2.6, 5.12], "O85": [10.71, 8.93, 0.36], "O86": [1.25, 5.81, 0.42], "O89": [3.79, 1.28, 8.35], "O90": [1.21, 9.44, 3.95], "O91": [0.55, 5.46, 3.47], "O93": [5.38, 3.44, 3.97], "O94": [5.59, 1.52, 5.83], "O96": [8.58, 4.98, 2.76], "O99": [9.79, 3.06, 6.0], "O100": [3.97, 9.0, 7.51], "O101": [8.83, 10.03, 9.25], "O102": [1.64, 9.79, 8.62], "O104": [9.99, 5.81, 5.54], "La105": [1.07, 4.12, 5.31]}}]}